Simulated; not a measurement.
{"formula": "C28H18N4O4S4", "space_group": "P-1", "property": "refractive index and optical absorption", "method": {"name": "r²SCAN+rVV10 by independent particles, moved to HSE06's gap, without excitons, local fields, phonons or spin–orbit coupling", "program": "dft", "known_error": "In our tests on three crystals of molecules or rare-gas atoms the refractive index was 6 to 9% too high, partly because their relaxed cells are denser than the measured ones."}, "notes": ["Local fields, which are strong in a molecule or a molecular ion, would lower the index most along its bonds, and can halve the birefringence, though they hardly changed a carbonate's.", "The onsets rest on HSE06's gap, which is too narrow in such crystals, and leave out excitons, which lower a real edge and so take back much of that error, or reverse it. In our two tests, that gap lay 0.3 and 0.4 eV above the measured edge of absorption.", "Coordinates of k are in the reciprocal axes of the conventional cell."], "caution": "Some of these results are doubtful; see the notes after them.", "structure": {"cell": {"a": 5.255, "b": 8.506, "c": 14.138, "alpha": 80.17, "beta": 86.37, "gamma": 84.47}, "sites": [["C", "2i", 0.0192, 0.0069, 0.0504], ["C", "2i", 0.0691, 0.9062, 0.4123], ["C", "2i", 0.084, 0.0358, 0.2423], ["C", "2i", 0.096, 0.4769, 0.6572], ["C", "2i", 0.1133, 0.047, 0.7804], ["C", "2i", 0.1018, 0.0565, 0.3467], ["C", "2i", 0.1445, 0.0612, 0.8749], ["C", "2i", 0.2195, 0.0869, 0.0753], ["C", "2i", 0.2516, 0.102, 0.1699], ["C", "2i", 0.2547, 0.5334, 0.7941], ["C", "2i", 0.3375, 0.119, 0.3669], ["C", "2i", 0.3716, 0.4284, 0.629], ["C", "2i", 0.4473, 0.4189, 0.7883], ["C", "2i", 0.4705, 0.4964, 0.9545], ["H", "2i", -0.003, 0.3727, 0.6904], ["H", "2i", -0.0036, 0.5403, 0.5948], ["H", "2i", 0.0575, 0.8573, 0.6356], ["H", "2i", 0.2458, 0.1, 0.7248], ["H", "2i", 0.3009, 0.126, 0.8896], ["H", "2i", 0.3537, 0.1414, 0.0209], ["H", "2i", 0.3817, 0.3469, 0.577], ["H", "2i", 0.4071, 0.167, 0.1859], ["H", "2i", 0.4705, 0.5348, 0.5999], ["O", "2i", 0.0847, 0.587, 0.7248], ["O", "2i", 0.5034, 0.3425, 0.7115], ["N", "2i", 0.0373, 0.7873, 0.4626], ["N", "2i", 0.4771, 0.8315, 0.6161], ["S", "2i", 0.215, 0.6181, 0.899], ["S", "2i", 0.356, 0.6362, 0.1138]], "relaxed_in": "r²SCAN+rVV10", "starting_structure": "a measured one from the Crystallography Open Database"}, "values": {"refractive_index_at_long_wavelengths": 1.87, "electronic_permittivity": 3.5, "refractive_index_at_589_nm": 2.04, "refractive_index_at_589_nm_by_polarisation": {"at 23° from a": 1.88, "at 45° from b": 2.07, "at 33° from c": 2.17}, "birefringence_at_long_wavelengths": 0.249, "birefringence_at_589_nm": 0.29, "abbe_number": null, "onset_of_direct_absorption_at_1_per_μm_eV": 2.07, "onset_above_band_gap_eV": 0.18, "onset_of_direct_absorption_at_10_per_μm_eV": 3.51, "direct_absorption_at_589_nm_per_μm": 2.2, "efficiency_of_an_ideal_solar_cell_0.5_μm_thick_by_direct_absorption_percent": 11.9}, "ground_state": {"method": "r²SCAN+rVV10", "program": "dft", "energy_above_hull_meV_per_atom": 369, "magnetic_order": "none"}, "notes_on_the_results": {"notes": ["Every transition is moved up by 0.74 eV, which makes the least direct gap 2.06 eV, as in HSE06. The band gap in HSE06 is 1.89 eV, and without phonons nothing is absorbed between the two.", "The transition across r²SCAN+rVV10's least direct gap, at the zone-boundary point k = (0.5, 0, 0.5), is weak: its Kane energy 2|p|²/m is 0.05 eV, as a mean over polarisations. The first transition at that point whose mean Kane energy is 1 eV or more lies 2.14 eV higher.", "Some polarisation reaches 1 per μm at 2.06 eV, but from 2.69 to 2.84 eV none does, and only at 3.38 eV do they all. The first polarisation lies at 18° from a and the last at 35° from a, 47° apart. In between, the strongest absorption falls back to 0.70 per μm, at 2.96 eV.", "Up to 9 eV, the mean ε₂, smoothed by 0.1 eV, has 5 peaks, of which the lowest in energy and the most prominent are 2.0 at 3.6 eV, 3.5 at 4.3 eV, 2.5 at 6.4 eV and 3.4 at 8.5 eV.", "Light of 589 nm lies above the direct gap, so the index there is the real part of a complex one, which we haven't tested and which can change fast with the wavelength. The mean index doesn't rise from 656 nm to 486, where it is 1.95 and 1.95, so it has no Abbe number.", "Sunlight (AM1.5G) offers 17.2 mA/cm² above the band gap of 1.89 eV, of which a film 500 nm thick on a mirror, with no reflection at its front, absorbs 8.2 by direct transitions. With only the radiative loss of a perfect absorber with that gap, a film's efficiency would be 11.9%.", "A weaker band lies below the main absorption, and the onset at 1 per μm may be either's.", "The remaining notes are on the crystal's structure and ground state.", "Its volume ends 7% smaller than in the measured structure from which it began. The calculation leaves out thermal and zero-point expansion.", "In our tests on crystals of molecules, so narrow a gap in r²SCAN+rVV10 was typically 25 to 40% narrower than HSE06's, which may itself be too narrow."]}, "run_times": {"this_property": ["HSE06 single point with band energies (58 atoms, 20 k-points, bands at 7 k-points): 34 s on 32 vCPUs (AMD EPYC).", "r²SCAN+rVV10 single point with independent-particle optics (58 atoms, 30 k-points, 245 bands, k·p interpolation between the k-points): 38 s on 16 vCPUs (AMD EPYC).", "r²SCAN+rVV10 single point with independent-particle optics (58 atoms, 30 k-points, 1 k-point for the optics, 70 empty bands): 35 s on 16 vCPUs (AMD EPYC).", "Together these used 38 vCPU-minutes."]}}